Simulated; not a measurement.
{"formula": "Sr4CaNb3O12", "space_group": "Im-3m", "property": "electric field gradients and quadrupole couplings", "method": {"name": "r²SCAN", "program": "dft", "known_error": "In our tests on 74 crystals, 83 quadrupole couplings of various elements lay typically 10% from the measured ones, and within 25% four times in five, though small ones can be far off."}, "notes": ["The gradients are for atoms at rest. Vzz is the tensor's principal value of largest size. A coupling is the size of eQVzz/h, for the isotope's tabulated quadrupole moment Q (Stone, IAEA, INDC(NDS)-0833, 2021). A site's number counts its element's sites in the structure's order."], "caution": "Some of these results are doubtful; see the notes after them.", "structure": {"cell": {"a": 8.192}, "sites": [["Sr", "8c", 0.25, 0.25, 0.25], ["Ca", "2a", 0, 0, 0], ["Nb", "6b", 0, 0.5, 0.5], ["O", "12d", 0.25, 0, 0.5], ["O", "12e", 0.2663, 0, 0]], "relaxed_in": "r²SCAN", "starting_structure": "a calculated one from the Alexandria database"}, "values": {"sites": {"Sr": {"Vzz_1e21_V_per_m2": -0.12, "asymmetry": 0.0, "isotope": "87Sr", "quadrupole_coupling_size_MHz": 0.857, "highest_NQR_line_MHz": 0.143}, "Ca": {"Vzz_1e21_V_per_m2": 0.0}, "Nb": {"Vzz_1e21_V_per_m2": -20.6, "asymmetry": 0.0, "Vzz_axis": "along ⟨100⟩ (towards a neighbouring O)", "isotope": "93Nb", "quadrupole_coupling_size_MHz": 160, "highest_NQR_line_MHz": 26.6}, "O1": {"Vzz_1e21_V_per_m2": 1.35, "asymmetry": 0.0, "isotope": "17O", "quadrupole_coupling_size_MHz": 0.838, "highest_NQR_line_MHz": 0.251}, "O2": {"Vzz_1e21_V_per_m2": -4.89, "asymmetry": 0.0, "isotope": "17O", "quadrupole_coupling_size_MHz": 3.03, "highest_NQR_line_MHz": 0.909}}}, "ground_state": {"method": "r²SCAN", "program": "dft", "energy_above_hull_meV_per_atom": 75, "magnetic_order": "none", "kind_of_order_is_decided_in_this_method": false}, "notes_on_the_results": {"notes": ["Among the atoms of Nb, Vzz lies along 3 different directions.", "By Löwdin's projections, Nb's d orbitals hold 3.19 electrons, and dxy + dx²−y² − (dxz + dyz)/2 − dz² is −0.08, with z along the axis of Vzz. These counts move charge from anions to cations, so they compare only between sites with like neighbours, and to about 0.03 electron. A positive imbalance makes Vzz more positive, but uneven p orbitals, which aren't counted, often outweigh it.", "At Sr, O1 and O2, a coarser mesh of k-points may change the gradient by up to a quarter, or by 0.04 × 10²¹ V/m² where it is small.", "The remaining notes are on the crystal's structure and ground state.", "The magnetic order is undecided, since the lowest states are too close to rank with confidence.", "The ground state's Fermi level lies about 0.3 eV above a gap of about 3.2 eV, with 1 electron between them for every 20 atoms. A functional without exact exchange, or a high symmetry, can spread out a carrier that the real crystal traps."]}, "run_times": {"this_property": ["r²SCAN single point with electric field gradients (20 atoms, 9×9×9 k-mesh): 5 s on 16 vCPUs (AMD EPYC).", "r²SCAN single point with electric field gradients (20 atoms, 7×7×7 k-mesh): 20 s on 4 vCPUs (Intel Xeon).", "r²SCAN single point (20 atoms, 7×7×7 k-mesh): 25 s on 4 vCPUs (Intel Xeon).", "Together these used 4.3 vCPU-minutes."]}}